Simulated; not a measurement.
{"material": "Ni(111) on YVO₄(110) (zircon structure)", "family": "metal films on oxides and halides", "design": {"metal": "Ni(111)", "substrate": "YVO4(110)"}, "interface": "Ni(111) on YVO₄(110) (zircon structure)", "metal_structure": "fcc", "model": "A clean film on a clean face, at 0 K. It is strained to a common cell with at least six of its atoms to a layer, and never to a smaller one or a multiple of that, even where the two lattices match, so it usually meets the face at many different sites. The work of adhesion is the work to part them, or twice the metal's surface energy if that is less. The contact angle follows from it by the Young–Dupré equation.", "method": "r²SCAN+rVV10 with PAW at 450 eV, in the DFT code. The learned potential PET-MAD searched for the face's reconstruction and the film's placing, and DFT relaxed the lowest that it found, with the ceramic's lower half held and the film's outer layers rigid. There is no dipole correction. Each material's crystal and surface energy, and an insulator's band edges, were calculated once beforehand, and aren't among this design's timed runs.", "check_against_measurements": {"summary": "The work of adhesion was compared with published wetting, mostly read at second hand (Harding 1970, Ogino 1973, Li 1992, Gladkikh 2015, and others). Nearly all is of liquid drops, whose works were divided by 0.78, the median ratio of the liquids' measured tensions to the calculated surface energies. On 46 pairs, changes were 0.73 J/m² off, against 0.84 for predicting none, but changes of substrate alone were no better than predicting none, and Fe, Co and Ni on silica came out about 1 J/m² too low. So the least change is supported only for a change of metal. A single contact angle, fitted to all pairs, does better, at 0.60. Pairs that reacted in the laboratory were left out, though some are allowed here, such as Ti on MgO. The angle was not scored, and the height and the barrier are unchecked. Three pairs that were found later, on Y₂O₃ and BaTiO₃, were missed by 0.4 to 0.6 J/m², and leave those figures nearly as they are. Only 16 of the listed crystals were compared, so the rest are unchecked, as are films of Sb, Bi and compounds.", "properties": {"work of adhesion": {"bar": "missed, with an error in a change of 0.73 J/m² where at most 0.45 was allowed, and 73% of signs right where 80% were needed", "least_change_taken_as_resolved": "0.8 J/m²"}}, "failed": {"a work of adhesion's change between two substrates": "an error in a change of 0.68 J/m², against a bar of 0.45 and 0.60 for predicting no change"}}, "warnings": ["A barrier below about 1 eV may be no barrier at all, since r²SCAN's Fermi level stops near its own conduction edge, which lies up to 0.8 eV below HSE06's.", "The pair was screened for reactions by a potential with no spin, which can miss this metal's.", "There is no Hubbard U, and no spin unless the metal is a magnet, so electrons that pass to the oxide's cations are poorly described."], "work_of_adhesion_J_per_m2": 1.11, "work_to_part_J_per_m2": 1.11, "work_to_part_before_sides_relax_J_per_m2": 1.56, "work_to_part_by_PET_MAD_J_per_m2": 0.92, "given_back_as_sides_relax_J_per_m2": {"film": 0.07, "ceramic": 0.38}, "contact_angle_degrees": 123, "metal_surface_energy_J_per_m2": 2.47, "ceramic_surface_energy_mean_of_both_faces_J_per_m2": 1.07, "first_layer_above_highest_ceramic_atom_angstrom": 1.49, "first_layer_to_nearest_ceramic_atom": {"Ni–O": {"least_angstrom": 1.91, "mean_angstrom": 2.35, "film_atoms": 18, "film_atoms_near_the_least": 12, "near_means_within_angstrom": 0.35}, "Ni–Y": {"least_angstrom": 2.85, "mean_angstrom": 3.47, "film_atoms": 18, "film_atoms_near_the_least": 6, "near_means_within_angstrom": 0.35}, "Ni–V": {"least_angstrom": 2.47, "mean_angstrom": 3.26, "film_atoms": 18, "film_atoms_near_the_least": 4, "near_means_within_angstrom": 0.35}}, "in_the_top_angstrom_of_a_cell_of_the_bare_face": "2 O and 1 V", "area_angstrom2": 94.5, "film_principal_strains": [0.0467, -0.0358], "angle_as_laid_between_film_shortest_in_plane_bond_and_face_shortest_repeat_degrees": 14.2, "k_mesh": [4, 2, 1], "electron_barrier_with_HSE06_edges_eV": 0.44, "ceramic_HSE06_gap_on_its_mesh_eV": 4.5, "barrier_range_over_the_middle_atoms_eV": 0.39, "barrier_definition": "The bulk's HSE06 conduction edge, lined up on the electrostatic potential at the slab's middle atoms, less the slab's r²SCAN+rVV10 Fermi level. The range is the span of those atoms' line-ups. That span is between single sites of a thin, relaxed slab, and isn't the mean's error. In 173 test designs the innermost atoms alone moved the mean by at most about 0.25 eV.", "bulk_HSE06_and_r2SCAN_edges_seconds_on_16_CPUs": 278, "crystals": ["YVO₄ is indexed in I41/amd, with a = 7.105 Å, c = 6.272 Å, as DFT relaxed it. It started from the Crystallography Open Database's entry 9009764, which PET-MAD relaxed first."], "structure_relaxed_by_PET_MAD": {"cell_angstrom": [[3.321, 5.32, 0.0], [-14.445, 5.32, 0.0], [0.0, 0.0, 28.025]], "elements": ["O", "O", "O", "O", "O", "O", "Y", "Y", "Y", "V", "V", "V", "O", "O", "O", "O", "O", "O", "O", "O", "O", "O", "O", "O", "Y", "Y", "Y", "V", "V", "V", "O", "O", "O", "O", "O", "O", "O", "O", "O", "O", "O", "O", "Y", "Y", "Y", "V", "V", "V", "O", "O", "O", "O", "O", "O", "O", "O", "O", "O", "O", "O", "Y", "Y", "Y", "V", "V", "V", "O", "O", "O", "O", "O", "O", "Ni", "Ni", "Ni", "Ni", "Ni", "Ni", "Ni", "Ni", "Ni", "Ni", "Ni", "Ni", "Ni", "Ni", "Ni", "Ni", "Ni", "Ni", "Ni", "Ni", "Ni", "Ni", "Ni", "Ni", "Ni", "Ni", "Ni", "Ni", "Ni", "Ni", "Ni", "Ni", "Ni", "Ni", "Ni", "Ni", "Ni", "Ni", "Ni", "Ni", "Ni", "Ni", "Ni", "Ni", "Ni", "Ni", "Ni", "Ni", "Ni", "Ni", "Ni", "Ni", "Ni", "Ni", "Ni", "Ni", "Ni", "Ni", "Ni", "Ni", "Ni", "Ni", "Ni", "Ni", "Ni", "Ni", "Ni", "Ni", "Ni", "Ni", "Ni", "Ni"], "positions_angstrom": [[-5.544, 6.772, 5.5], [-11.466, 6.772, 5.5], [-2.943, 1.452, 5.5], [-8.184, 9.192, 5.501], [0.339, 3.871, 5.501], [-5.583, 3.871, 5.501], [-9.826, 7.982, 6.578], [-1.302, 2.661, 6.578], [-7.224, 2.661, 6.578], [-5.565, 5.322, 6.372], [-11.487, 5.322, 6.372], [0.357, 5.322, 6.372], [-4.141, 5.684, 7.326], [-10.063, 5.684, 7.326], [1.782, 5.684, 7.326], [-12.914, 4.96, 7.323], [-1.069, 4.96, 7.323], [-6.992, 4.96, 7.323], [-8.25, 7.56, 8.087], [0.273, 2.24, 8.087], [-5.649, 2.24, 8.087], [-5.48, 8.402, 8.085], [-11.402, 8.402, 8.085], [-2.879, 3.082, 8.085], [-8.525, 5.32, 8.95], [3.319, 5.32, 8.95], [-2.603, 5.32, 8.95], [-6.864, 7.98, 9.0], [1.659, 2.66, 9.0], [-4.263, 2.66, 9.0], [-6.654, 6.565, 9.915], [-12.576, 6.565, 9.915], [-0.731, 6.565, 9.915], [-10.393, 4.076, 9.915], [1.451, 4.076, 9.915], [-4.471, 4.076, 9.915], [-10.027, 9.405, 10.585], [-1.522, 4.069, 10.631], [-7.442, 4.09, 10.593], [-3.703, 6.562, 10.583], [-9.599, 6.567, 10.591], [-1.093, 1.235, 10.625], [-5.566, 5.318, 11.504], [-11.476, 5.331, 11.503], [0.356, 5.303, 11.536], [-9.81, 7.989, 11.491], [-1.312, 2.648, 11.538], [-3.907, 7.984, 11.486], [-8.441, 8.457, 12.415], [0.066, 3.105, 12.456], [-5.854, 3.115, 12.395], [-5.263, 7.53, 12.428], [-11.194, 7.532, 12.392], [-2.678, 2.168, 12.464], [-9.898, 4.96, 13.229], [1.961, 4.878, 13.267], [-3.981, 4.82, 13.157], [-7.136, 5.787, 13.21], [-13.041, 5.734, 13.218], [-1.24, 5.685, 13.259], [-6.836, 8.056, 13.898], [1.686, 2.628, 13.91], [-4.323, 2.607, 13.917], [-8.506, 5.399, 14.172], [0.048, -0.05, 14.192], [-2.67, 5.307, 14.16], [-8.301, 3.823, 14.988], [-10.773, 8.979, 14.902], [-2.542, 3.713, 15.07], [-8.688, 6.996, 14.963], [-0.158, 1.552, 15.021], [-2.992, 6.919, 14.762], [1.305, 7.393, 16.613], [4.152, 10.377, 16.585], [3.696, 8.029, 16.552], [-0.521, 9.202, 16.537], [-0.985, 6.803, 16.675], [1.861, 9.782, 16.511], [-2.809, 8.591, 16.634], [-0.014, 11.594, 16.492], [-4.698, 10.259, 16.581], [-5.219, 7.948, 16.546], [-2.367, 10.936, 16.568], [-7.136, 9.752, 16.649], [-4.255, 12.662, 16.552], [-8.885, 11.561, 16.635], [-9.446, 9.237, 16.479], [-6.579, 12.102, 16.512], [-11.264, 11.029, 16.6], [-8.428, 13.969, 16.528], [2.358, 8.467, 18.561], [1.85, 6.102, 18.569], [4.708, 9.037, 18.512], [0.5, 10.263, 18.534], [0.017, 7.882, 18.573], [2.843, 10.8, 18.561], [-1.82, 9.636, 18.535], [-2.339, 7.278, 18.584], [-3.702, 11.388, 18.536], [-4.185, 9.034, 18.59], [-1.357, 12.001, 18.516], [-6.046, 10.829, 18.555], [-6.535, 8.428, 18.538], [-7.869, 12.608, 18.525], [-8.406, 10.23, 18.561], [-5.562, 13.212, 18.533], [-10.229, 12.021, 18.582], [-10.739, 9.674, 18.546], [3.365, 9.515, 20.524], [2.876, 7.15, 20.524], [2.387, 4.786, 20.524], [1.51, 11.288, 20.524], [1.022, 8.924, 20.524], [0.532, 6.559, 20.524], [-0.833, 10.697, 20.524], [-1.322, 8.332, 20.524], [-2.687, 12.47, 20.524], [-3.176, 10.106, 20.524], [-3.665, 7.741, 20.524], [-5.03, 11.879, 20.524], [-5.519, 9.515, 20.524], [-6.884, 13.653, 20.524], [-7.373, 11.288, 20.524], [-7.862, 8.924, 20.524], [-9.227, 13.062, 20.524], [-9.716, 10.697, 20.524], [1.476, 7.544, 22.525], [4.309, 10.5, 22.525], [3.82, 8.135, 22.525], [-0.378, 9.318, 22.525], [-0.866, 6.953, 22.525], [1.966, 9.909, 22.525], [-2.721, 8.726, 22.525], [0.111, 11.682, 22.525], [-4.575, 10.5, 22.525], [-5.064, 8.135, 22.525], [-2.232, 11.091, 22.525], [-6.918, 9.909, 22.525], [-4.086, 12.865, 22.525], [-8.772, 11.682, 22.525], [-9.261, 9.318, 22.525], [-6.429, 12.273, 22.525], [-11.115, 11.091, 22.525], [-8.283, 14.047, 22.525]]}, "structure_relaxed_by_DFT": {"cell_angstrom": [[3.321, 5.32, 0.0], [-14.445, 5.32, 0.0], [0.0, 0.0, 28.025]], "elements": ["O", "O", "O", "O", "O", "O", "Y", "Y", "Y", "V", "V", "V", "O", "O", "O", "O", "O", "O", "O", "O", "O", "O", "O", "O", "Y", "Y", "Y", "V", "V", "V", "O", "O", "O", "O", "O", "O", "O", "O", "O", "O", "O", "O", "Y", "Y", "Y", "V", "V", "V", "O", "O", "O", "O", "O", "O", "O", "O", "O", "O", "O", "O", "Y", "Y", "Y", "V", "V", "V", "O", "O", "O", "O", "O", "O", "Ni", "Ni", "Ni", "Ni", "Ni", "Ni", "Ni", "Ni", "Ni", "Ni", "Ni", "Ni", "Ni", "Ni", "Ni", "Ni", "Ni", "Ni", "Ni", "Ni", "Ni", "Ni", "Ni", "Ni", "Ni", "Ni", "Ni", "Ni", "Ni", "Ni", "Ni", "Ni", "Ni", "Ni", "Ni", "Ni", "Ni", "Ni", "Ni", "Ni", "Ni", "Ni", "Ni", "Ni", "Ni", "Ni", "Ni", "Ni", "Ni", "Ni", "Ni", "Ni", "Ni", "Ni", "Ni", "Ni", "Ni", "Ni", "Ni", "Ni", "Ni", "Ni", "Ni", "Ni", "Ni", "Ni", "Ni", "Ni", "Ni", "Ni", "Ni", "Ni"], "positions_angstrom": [[-5.544, 6.772, 5.5], [-11.466, 6.772, 5.5], [-2.943, 1.452, 5.5], [-8.184, 9.192, 5.501], [0.339, 3.871, 5.501], [-5.583, 3.871, 5.501], [-9.826, 7.982, 6.578], [-1.302, 2.661, 6.578], [-7.224, 2.661, 6.578], [-5.565, 5.322, 6.372], [-11.487, 5.322, 6.372], [0.357, 5.322, 6.372], [-4.141, 5.684, 7.326], [-10.063, 5.684, 7.326], [1.782, 5.684, 7.326], [-12.914, 4.96, 7.323], [-1.069, 4.96, 7.323], [-6.992, 4.96, 7.323], [-8.25, 7.56, 8.087], [0.273, 2.24, 8.087], [-5.649, 2.24, 8.087], [-5.48, 8.402, 8.085], [-11.402, 8.402, 8.085], [-2.879, 3.082, 8.085], [-8.525, 5.32, 8.95], [3.319, 5.32, 8.95], [-2.603, 5.32, 8.95], [-6.864, 7.98, 9.0], [1.659, 2.66, 9.0], [-4.263, 2.66, 9.0], [-6.654, 6.565, 9.915], [-12.576, 6.565, 9.915], [-0.731, 6.565, 9.915], [-10.393, 4.076, 9.915], [1.451, 4.076, 9.915], [-4.471, 4.076, 9.915], [-10.035, 9.407, 10.539], [-1.524, 4.068, 10.579], [-7.442, 4.088, 10.557], [-3.698, 6.56, 10.546], [-9.606, 6.571, 10.539], [-1.092, 1.236, 10.572], [-5.555, 5.321, 11.527], [-11.482, 5.335, 11.513], [0.365, 5.302, 11.542], [-9.816, 7.991, 11.449], [-1.31, 2.648, 11.492], [-3.898, 7.984, 11.455], [-8.445, 8.453, 12.366], [0.065, 3.095, 12.406], [-5.842, 3.11, 12.356], [-5.246, 7.534, 12.405], [-11.191, 7.543, 12.357], [-2.667, 2.173, 12.427], [-9.906, 4.952, 13.154], [1.943, 4.866, 13.208], [-3.962, 4.787, 13.124], [-7.127, 5.806, 13.16], [-13.05, 5.764, 13.163], [-1.225, 5.681, 13.201], [-6.837, 8.076, 13.863], [1.682, 2.633, 13.887], [-4.308, 2.601, 13.897], [-8.517, 5.422, 14.102], [0.031, -0.038, 14.128], [-2.641, 5.298, 14.117], [-8.32, 3.852, 14.925], [-10.792, 8.981, 14.824], [-2.537, 3.686, 15.045], [-8.676, 7.031, 14.886], [-0.214, 1.564, 14.948], [-3.0, 6.904, 14.676], [1.308, 7.415, 16.466], [4.158, 10.386, 16.568], [3.716, 8.045, 16.532], [-0.54, 9.241, 16.512], [-0.988, 6.829, 16.632], [1.872, 9.825, 16.462], [-2.817, 8.626, 16.592], [-0.026, 11.63, 16.459], [-4.683, 10.294, 16.541], [-5.218, 7.974, 16.529], [-2.365, 10.967, 16.562], [-7.123, 9.775, 16.599], [-4.256, 12.708, 16.525], [-8.871, 11.575, 16.598], [-9.439, 9.268, 16.44], [-6.581, 12.128, 16.46], [-11.25, 11.032, 16.55], [-8.417, 13.969, 16.507], [2.337, 8.47, 18.518], [1.835, 6.137, 18.512], [4.687, 9.059, 18.484], [0.492, 10.264, 18.506], [0.02, 7.88, 18.517], [2.822, 10.808, 18.522], [-1.834, 9.63, 18.493], [-2.345, 7.286, 18.554], [-3.718, 11.402, 18.511], [-4.197, 9.043, 18.562], [-1.369, 12.008, 18.499], [-6.06, 10.84, 18.522], [-6.554, 8.449, 18.505], [-7.897, 12.612, 18.502], [-8.412, 10.23, 18.522], [-5.586, 13.211, 18.509], [-10.242, 12.029, 18.552], [-10.751, 9.686, 18.517], [3.338, 9.509, 20.509], [2.848, 7.145, 20.509], [2.36, 4.78, 20.509], [1.483, 11.283, 20.509], [0.994, 8.918, 20.509], [0.505, 6.554, 20.509], [-0.86, 10.692, 20.509], [-1.349, 8.327, 20.509], [-2.714, 12.465, 20.509], [-3.203, 10.1, 20.509], [-3.692, 7.736, 20.509], [-5.057, 11.874, 20.509], [-5.546, 9.509, 20.509], [-6.911, 13.647, 20.509], [-7.4, 11.283, 20.509], [-7.889, 8.918, 20.509], [-9.254, 13.056, 20.509], [-9.743, 10.692, 20.509], [1.449, 7.539, 22.51], [4.282, 10.495, 22.51], [3.792, 8.13, 22.51], [-0.405, 9.312, 22.51], [-0.894, 6.948, 22.51], [1.938, 9.903, 22.51], [-2.748, 8.721, 22.51], [0.084, 11.677, 22.51], [-4.602, 10.495, 22.51], [-5.091, 8.13, 22.51], [-2.259, 11.086, 22.51], [-6.945, 9.903, 22.51], [-4.113, 12.859, 22.51], [-8.799, 11.677, 22.51], [-9.288, 9.312, 22.51], [-6.456, 12.268, 22.51], [-11.142, 11.086, 22.51], [-8.31, 14.042, 22.51]]}, "run_times": ["search of a film's placings with PET-MAD (144 atoms): 126 s on 16 vCPUs (AMD EPYC).", "r²SCAN+rVV10 relaxation of a slab (144 atoms): 1,026 s on 60 vCPUs (Intel Xeon).", "r²SCAN+rVV10 relaxation of a slab, 4 runs (72 atoms): 32 to 514 s each on 16 vCPUs (AMD EPYC).", "r²SCAN+rVV10 levels of a slab (144 atoms): 188 s on 60 vCPUs (AMD EPYC)."]}